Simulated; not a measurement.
{"formula": "K5H3Cl2", "space_group": "C2/m", "property": "band gap", "method": {"name": "HSE06, without phonons or spin–orbit coupling, but for the values that name the coupling", "program": "dft"}, "notes": ["HSE06's band edges were sought on its k-mesh, at points where the ground state's bands lie at or near their edges, and where its own levels pointed to a narrower gap. So a place that symmetry doesn't fix is usually taken from those bands, and is only rough.", "Coordinates of k are in the reciprocal axes of the conventional cell."], "structure": {"cell": {"a": 14.503, "b": 4.13, "c": 10.442, "beta": 125.22}, "sites": [["K", "2a", 0, 0, 0], ["K", "4i", 0.0875, 0, 0.4093], ["K", "4i", 0.3038, 0, 0.1864], ["H", "2d", 0, 0.5, 0.5], ["H", "4i", 0.1137, 0, 0.876], ["Cl", "4i", 0.3263, 0, 0.7323]], "relaxed_in": "r²SCAN+rVV10", "starting_structure": "a calculated one from the Alexandria database"}, "values": {"band_gap_eV": 4.55, "gap_type": "indirect", "valence_top_at": "near k = (0, 0.4, 0)", "conduction_bottom_at": "zone-boundary point k = (1, 0, −0.5)", "least_direct_gap_eV": 4.85, "least_direct_gap_at": "near k = (0.86, 0, −0.52)", "band_gap_with_spin_orbit_eV": 4.55}, "ground_state": {"method": "r²SCAN+rVV10", "program": "dft", "energy_above_hull_meV_per_atom": 21, "band_gap_eV": 3.86, "magnetic_order": "none"}, "notes_on_the_results": {"notes": ["Spin–orbit coupling doesn't change the gap in r²SCAN on this structure, and so is taken not to change HSE06's."], "on_the_method": {"known_error": "In our tests on ten ionic halides to which it gave 4 to 6 eV, HSE06 was 1.1 to 2.6 eV narrower than the measured band gap."}}, "run_times": {"this_property": ["HSE06 single point with band energies (10 atoms, 24 k-points, bands at 3 k-points): 10 s on 16 vCPUs (Intel Xeon).", "r²SCAN single point, 2 runs (10 atoms): 5 s (40 k-points) and 10 s (180 k-points) on 4 vCPUs (Intel Xeon).", "r²SCAN single point with band energies (10 atoms, 40 k-points, bands at 87 k-points): 13 s on 16 vCPUs (Intel Xeon).", "r²SCAN single point with band energies, 2 runs (10 atoms, 40 k-points): 8 s (bands at 22 k-points) and 11 s (bands at 40 k-points) on 4 vCPUs (Intel Xeon).", "r²SCAN+SOC single point with band energies (10 atoms, 40 k-points, with a search for the band edges over many further k-points): 12 s on 16 vCPUs (Intel Xeon).", "Together these used 12 vCPU-minutes.", "Of these, the runs added for a study of the band edges with spin–orbit coupling (methods run: r²SCAN, r²SCAN+SOC) used 8.9 vCPU-minutes.", "A calculation may also rest on runs that weren't added for it."]}}